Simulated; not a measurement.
{"formula": "La2AuGe3", "space_group": "C2/m", "property": "orbital make-up of the electronic states", "method": {"name": "r²SCAN, with Löwdin's projections of the states", "program": "our DFT code", "known_error": "In our tests on 61 crystals, our DFT code and VASP agreed within 0.05 eV on a centre and 1 point on a share nine times in ten, but another choice of orbitals often changes a share by 10 to 60% of itself, and typically moves a centre by 0.1 eV, or by 0.3 for an early metal's d and 0.7 for a metal's p."}, "notes": ["Our DFT code projects the states on free atoms' orbitals, made orthogonal by Löwdin's method, and our own script averages over energy, so counts and shares are approximate.", "A shell's centre is the mean energy of the middle 80% of its filled states, over all its element's atoms, and its marks are the means around their 10% and 90% points. Its count includes its share of the bonds, so a formally empty shell has one too.", "Energies are from the Fermi level, and states are counted down to −12 eV, or −17 for La 5d, Ge 4s and Ge 4p. A shell may have gaps between its marks, so its centre is a mean and needn't be a level. Weight in a distant band can pull a mark far out, and the centre too.", "Densities of states are of both spins, and are converged to about 5%, except beside narrow peaks and in dips. Those at the Fermi level are averaged over about 0.1 eV, so beside a steep edge they take in its tail.", "The rest of the states lies in shells that aren't named, such as most elements' outer s, or in no orbital, as between the atoms. Most metals' empty p shells aren't projected on, so their neighbours' counts and shares take in part of that weight.", "The d shell of La is wide enough to take in part of the neighbours' states, so its weight in the filled states and at the Fermi level can be too high.", "The f shell of La is empty in the free atom, so its count is mixed in from other states, and its weight in the filled states and at the Fermi level depends much on the projection.", "These states are calculated without spin–orbit coupling, which would split Au 5d."], "structure": {"cell": {"a": 9.027, "b": 8.565, "c": 8.674, "beta": 121.19}, "sites": [["La", "4g", 0, 0.2477, 0], ["La", "4i", 0.2468, 0, 0.4972], ["Au", "4i", 0.308, 0, 0.1654], ["Ge", "4i", 0.1985, 0, 0.83], ["Ge", "8j", 0.051, 0.2489, 0.665]], "relaxed_in": "r²SCAN", "starting_structure": "a calculated one from the Alexandria database"}, "values": {"filled_shells": {"La 5d": {"electrons_per_atom": 2.2, "centre_eV": -2.5, "lower_mark_eV": -7.8, "upper_mark_eV": -0.3}, "La 4f": {"electrons_per_atom": 0.2, "centre_eV": -2.07, "lower_mark_eV": -6.0, "upper_mark_eV": -0.3}, "Au 5d": {"electrons_per_atom": 9.5, "centre_eV": -5.45, "lower_mark_eV": -6.4, "upper_mark_eV": -4.2}, "Ge 4s": {"electrons_per_atom": 1.3, "centre_eV": -9.07, "lower_mark_eV": -11.1, "upper_mark_eV": -4.0}, "Ge 4p": {"electrons_per_atom": 2.8, "centre_eV": -3.23, "lower_mark_eV": -7.3, "upper_mark_eV": -1.3}}, "states_at_the_fermi_level_per_eV_per_atom": 0.49, "mean_states_per_eV_per_atom_in_ranges_from_the_fermi_level": {"−1.5 to 0 eV": 0.36, "−0.3 to 0 eV": 0.46, "0 to 0.3 eV": 0.44, "0 to 1.5 eV": 0.59}, "shares_at_the_fermi_level_percent": {"La 5d": 64, "Ge 4p": 14, "La 4f": 6, "Au 5d": 3, "Ge 4s": 2, "the rest": 11}, "states_at_the_fermi_level_per_eV_per_atom_of_its_element": {"La 5d": 0.95, "La 4f": 0.086, "Au 5d": 0.1, "Ge 4s": 0.018, "Ge 4p": 0.14}}, "ground_state": {"method": "r²SCAN", "program": "our DFT code", "energy_above_hull_meV_per_atom": 0, "magnetic_order": "none"}, "notes_on_the_results": {"notes": ["Within 1.5 eV of the Fermi level the density of states, per eV and atom and averaged over about 0.1 eV, is highest (1.13) at the upper end of that range. Within 1.5 eV of the Fermi level it is lowest (0.21) at +0.45 eV."]}, "run_times": {"this_property": ["Our DFT code, r²SCAN single point with density of states (12 atoms, 6×6×6 k-mesh, 12×12×12 k-mesh for the density of states): 95 s on 16 vCPUs (AMD EPYC)."]}}